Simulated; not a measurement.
{"formula": "Nb2Fe5AlB2", "space_group": "P4/mbm", "property": "Bader charges", "method": {"name": "r²SCAN, with Bader's analysis of the density", "program": "our DFT code", "known_error": "In our tests on over 100 crystals, our DFT code's and VASP's mean charges of an element differed by 0.01 e in the median, and by about 0.3 e at most, in perchlorates, where our DFT code's match a calculation with all the electrons."}, "notes": ["Sites are numbered by element in the order of the structure's list, and are given only where an element's atoms differ by 0.05 e or more.", "A range is over the atoms of one site, which the magnetic order or its distortion makes unlike.", "A Bader charge is not an oxidation state: in a salt it's usually smaller, and in an alloy it also counts how the atoms share the space.", "Our own script averages the atoms' charges, and gives any maximum of the density on a bond between two like atoms of a non-metal or metalloid to those atoms.", "Electrons between the atoms, as in an electride, count as an atom's unless the density has a maximum there.", "The remaining notes are on the crystal's structure and ground state.", "r²SCAN puts the magnetic metals Cr, Fe and Co too low in energy beside many of their compounds, so one that has been made can seem unstable, most of all where that element is among its competing phases."], "caution": "The crystal's structure or ground state is in some doubt; see the notes after the results.", "values": {"mean_charges_e": {"Nb": 1.26, "Fe": -0.58, "Al": 1.83, "B": -0.73}, "charges_of_unlike_sites_e": {"Fe1": -0.17, "Fe2": {"from": -0.72, "to": -0.64}}, "mean_basin_volumes_Å3": {"Nb": 12.3, "Fe": 12.4, "Al": 5.8, "B": 8.0}}, "structure": {"cell": {"a": 8.634, "c": 2.907}, "sites": [["Nb", "4g", 0.177, 0.677, 0], ["Fe", "2c", 0, 0.5, 0.5], ["Fe", "8j", 0.0684, 0.22, 0.5], ["Al", "2a", 0, 0, 0], ["B", "4g", 0.3785, 0.8785, 0]], "relaxed_in": "r²SCAN", "starting_structure": "a calculated one from the Alexandria database"}, "ground_state": {"method": "r²SCAN", "program": "our DFT code", "energy_above_hull_meV_per_atom": 181, "magnetic_order": "ferromagnetic"}, "notes_on_the_results": {"notes": ["The remaining notes are on the crystal's structure and ground state.", "DFT often gives a metal weak moments that the real one lacks, so this one's may not be real.", "In its magnetic order, a distortion shifts atoms by up to 0.03 Å, which is averaged out in the structure that is given."]}, "run_times": {"this_property": ["Our DFT code, r²SCAN single point with Bader charges (40 atoms, 192 k-points, spin-polarised): 4.8 min on 16 vCPUs (AMD EPYC)."]}}